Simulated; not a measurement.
{"material": "amorphous SiO₂/largely crystalline HfO₂ with an oxide layer of 75% Mo and 25% Gd", "family": "dipole layers between amorphous silica and largely crystalline hafnia", "design": {"dopant": "Mo", "codopant": "Gd", "share": 25}, "added_cations_1e14_per_cm2": {"Gd": 1.81, "Mo": 5.44}, "method": "Learned potentials made this structure. NEP89 quenched the two films, and PET-MAD relaxed them, and then, with every mass set to 25 u, melted the middle of the stack at 5000 K, held it at 3200 K for 4.5 ps, cooled it to 1400 K in 9 ps and then to 100 K, and relaxed it. r²SCAN in VASP at 420 eV (PAW, Γ point, dipole correction) then relaxed it for up to 12 steps, towards 0.12 eV/Å. Atoms tagged 0 stayed where the potentials put them, and those tagged 2 moved as one body. A threshold shift is the vacuum step of a blank, which is the same stack with a layer of HfO₂, less this stack's. The learned potential is poor for open 4f shells, so it melted Y in place of Gd, and only the DFT relaxation tells the two apart. There Gd is trivalent, with its 4f electrons held in the core, so their levels are left out of the gap. Our DFT code has no PAW file of Eu, Gd or Yb with 4f in the core, so VASP calculated these cells. The undoped ones are our DFT code's.", "check_against_measurements": "This method missed its check: for six elements, differences between mean shifts were 0.32 V off, where 0.25 was allowed and predicting no change gives 0.44. That supports a large change's direction, and not its size. The other quantities are unchecked. Measured with Gd alone, in other stacks: about −0.35 V from a cap of unknown dose, though +0.11 V without the gate's silicon overlayer (Caraveo-Frescas et al., Applied Physics Letters, 2012). No measured shift was compared for Mo.", "limits": "There is no silicon channel, gate metal or fixed charge, and the layer was put at the interface by hand. The potentials have no explicit long-range electrostatics. PET-MAD's energies favour large dipoles more than r²SCAN's do, so it probably exaggerates differences between layers. The slab's free faces can set its gap. The melt's height is fixed by an assumed volume for each oxide, which the added thickness mostly repeats.", "note": "This is one small glass. Its step scatters from glass to glass by 0.6 to 1.2 V, depending on the layer, so only the mean of many is a prediction. A state's shares are of its weight inside VASP's PAW spheres, and another division would give other shares.", "zero_of_the_shifts": "The blank only adds HfO₂ to HfO₂, which should shift nothing, yet its vacuum step lies 0.26 ± 0.05 V from that of the stack with no layer, for an unknown cause. So the zero of these shifts is unsure by about that much, and those from the blank were mostly more negative than the measured ones.", "threshold_shift_of_all_cells_V": {"mean": -0.372, "standard_error": 0.076, "cells": 127, "mean_from_the_stack_with_no_layer": -0.111}, "r2SCAN": {"vacuum_step_hafnia_less_silica_eV": -0.934, "slab_gap_eV": 1.792, "highest_filled_state_shares": {"O": 0.9, "Si": 0.0, "Hf": 0.1, "Gd": 0.0, "Mo": 0.0}, "lowest_empty_state_shares": {"O": 0.23, "Si": 0.0, "Hf": 0.05, "Gd": 0.0, "Mo": 0.72}, "threshold_shift_V": -0.71, "largest_force_left_eV_per_angstrom": 0.342, "dopants": {"Gd": {"effective_coordination_number": 5.78, "oxygen_bond_angstrom": 2.315, "share_of_its_oxygens_on_Si": 0.25, "share_of_its_oxygens_on_Hf": 0.33}, "Mo": {"effective_coordination_number": 4.11, "oxygen_bond_angstrom": 1.798, "share_of_its_oxygens_on_Si": 0.08, "share_of_its_oxygens_on_Hf": 0.46}}, "Si_O_Si_bridges": 46, "oxygens_on_one_Si": 4, "O_O_bonds": 0}, "structure_from_the_learned_potentials": {"cell_angstrom": [10.5, 10.5, 30.0], "elements": "O Si Si O O Si Si O O Si O O Si O O O O O Si O O O O O O O O O Si O O Si O O O Si Si O O O Si O O O Si O O Si O O Si Si Si O Si O O O O Si O O Si Si Si O Si Si O O O O O O Hf O Hf Hf O O O O Hf Hf O Hf O O O O O O Hf Hf O O Hf Hf O O Hf O O Hf Hf O O O O Hf Hf O O Hf O O Hf O O O O O Hf O O Hf O Hf O Hf O O O O Hf O O O Hf O O O O Hf O O O Gd Mo O O O O O O O O O Mo O O O O O Mo O Mo O Mo O Gd O Mo", "tags": "01110100000101101000111101010101000000001111011110100011100101011101100111221122212122111222121122112212222111121121112212121211122222121122112111111111111111111111111111111", "positions_angstrom": [[0.079, 10.281, 7.43], [7.457, 3.072, 11.414], [6.982, 5.791, 10.516], [1.283, 3.543, 9.565], [1.404, 2.57, 7.226], [6.625, 3.396, 8.821], [5.028, 10.358, 6.794], [2.867, 2.865, 5.116], [10.083, 4.404, 7.45], [9.795, 4.608, 5.838], [2.537, 8.238, 8.198], [7.749, 2.773, 9.831], [1.362, 2.436, 5.605], [9.269, 9.147, 11.426], [4.628, 0.428, 10.724], [9.0, 10.304, 5.271], [8.031, 7.016, 10.348], [5.268, 10.115, 8.374], [1.043, 3.939, 8.026], [8.203, 4.44, 5.487], [8.64, 9.139, 8.893], [5.649, 6.414, 11.149], [0.842, 2.66, 11.935], [0.776, 9.105, 9.71], [4.459, 1.349, 6.491], [1.014, 10.284, 12.011], [0.972, 0.906, 5.214], [4.441, 8.322, 9.896], [0.024, 10.211, 5.793], [2.102, 4.903, 11.648], [4.045, 9.175, 6.261], [4.815, 2.031, 10.77], [6.815, 3.069, 7.27], [0.403, 8.743, 5.271], [2.076, 5.134, 7.631], [9.358, 0.05, 8.482], [3.682, 5.298, 7.853], [0.218, 3.483, 5.078], [10.279, 6.094, 5.388], [7.656, 1.917, 5.152], [4.263, 6.852, 10.497], [0.901, 7.03, 12.711], [7.391, 4.678, 11.599], [3.377, 2.659, 11.145], [0.621, 7.326, 6.012], [3.85, 5.675, 9.442], [3.009, 3.713, 17.6], [5.272, 9.688, 9.915], [6.712, 9.371, 10.595], [2.228, 7.192, 5.801], [0.063, 10.038, 10.794], [4.264, 2.882, 5.962], [7.805, 0.562, 6.016], [8.265, 0.832, 7.561], [10.079, 3.555, 12.439], [5.246, 2.699, 9.35], [6.678, 5.018, 9.097], [6.435, 10.212, 6.012], [4.238, 3.925, 7.22], [0.86, 5.984, 11.482], [4.31, 6.599, 7.1], [0.948, 6.588, 9.97], [3.308, 7.849, 6.81], [1.968, 3.404, 11.03], [1.117, 7.797, 8.873], [9.894, 0.723, 9.862], [7.058, 3.302, 5.699], [8.124, 8.634, 10.344], [3.232, 7.142, 11.717], [5.545, 3.432, 5.083], [0.199, 7.421, 7.596], [8.736, 2.659, 12.298], [9.866, 7.184, 21.287], [9.341, 1.607, 19.196], [4.138, 3.751, 23.396], [0.256, 3.754, 24.871], [8.076, 1.972, 20.622], [0.986, 7.127, 18.24], [5.554, 5.506, 22.914], [3.024, 5.501, 23.108], [2.698, 0.25, 24.919], [6.051, 9.317, 14.093], [6.802, 2.0, 24.497], [5.626, 5.476, 20.712], [8.275, 5.502, 23.109], [6.803, 9.0, 24.497], [2.299, 0.593, 17.577], [6.574, 0.634, 20.705], [6.526, 3.246, 20.316], [7.947, 7.25, 24.92], [5.507, 3.754, 24.869], [5.551, 2.004, 22.911], [2.63, 4.165, 19.76], [1.553, 8.999, 24.498], [2.611, 6.346, 17.227], [9.411, 3.482, 21.273], [1.553, 5.5, 24.499], [4.14, 7.252, 23.398], [0.018, 7.044, 16.396], [9.736, 5.987, 18.816], [1.553, 2.0, 24.497], [0.257, 0.254, 24.87], [1.509, 3.925, 21.453], [9.39, 3.751, 23.397], [9.389, 7.253, 23.397], [0.256, 7.256, 24.873], [0.302, 2.005, 22.913], [4.883, 8.375, 16.508], [10.264, 9.617, 16.009], [5.913, 9.114, 20.778], [10.462, 5.229, 20.751], [3.025, 9.0, 23.109], [4.146, 5.526, 19.301], [3.698, 1.84, 16.865], [7.948, 0.25, 24.919], [4.163, 0.086, 21.213], [0.671, 2.108, 20.713], [4.797, 9.163, 19.123], [2.698, 7.248, 24.921], [3.024, 2.003, 23.108], [4.9, 7.294, 21.27], [8.274, 9.002, 23.109], [4.271, 7.352, 18.221], [2.699, 3.75, 24.922], [2.671, 5.484, 14.685], [9.388, 0.252, 23.396], [0.711, 3.519, 19.254], [4.955, 1.978, 20.613], [9.379, 0.43, 21.377], [4.138, 0.252, 23.396], [5.506, 0.255, 24.869], [0.304, 5.506, 22.914], [8.275, 2.002, 23.107], [5.506, 7.254, 24.872], [9.702, 9.044, 20.589], [0.303, 9.004, 22.913], [7.989, 7.152, 17.097], [5.068, 0.708, 15.906], [6.803, 5.5, 24.498], [5.553, 9.004, 22.914], [1.058, 0.074, 20.01], [2.729, 2.024, 20.152], [7.949, 3.75, 24.921], [3.039, 10.398, 19.386], [10.058, 4.986, 11.677], [8.89, 7.966, 14.386], [4.255, 3.879, 21.228], [0.335, 9.06, 13.581], [0.432, 2.19, 14.936], [10.322, 0.828, 14.084], [4.675, 7.007, 13.933], [4.362, 3.44, 15.555], [1.586, 5.999, 19.817], [2.479, 8.441, 18.734], [7.704, 5.585, 20.407], [6.033, 2.39, 11.813], [2.432, 8.468, 14.32], [10.186, 2.14, 16.493], [7.851, 5.953, 18.6], [5.027, 5.804, 16.632], [7.795, 8.78, 20.291], [10.179, 8.74, 18.634], [4.585, 1.43, 18.645], [7.609, 9.597, 16.388], [3.623, 4.916, 16.219], [10.368, 3.736, 14.055], [5.921, 9.62, 15.741], [6.177, 6.819, 18.958], [3.041, 6.999, 13.576], [2.162, 2.015, 15.242], [0.081, 0.387, 17.89], [7.485, 4.495, 17.858], [9.146, 8.177, 16.08]]}, "structure_after_r2SCAN": {"cell_angstrom": [10.5, 10.5, 30.0], "elements": "O Si Si O O Si Si O O Si O O Si O O O O O Si O O O O O O O O O Si O O Si O O O Si Si O O O Si O O O Si O O Si O O Si Si Si O Si O O O O Si O O Si Si Si O Si Si O O O O O O Hf O Hf Hf O O O O Hf Hf O Hf O O O O O O Hf Hf O O Hf Hf O O Hf O O Hf Hf O O O O Hf Hf O O Hf O O Hf O O O O O Hf O O Hf O Hf O Hf O O O O Hf O O O Hf O O O O Hf O O O Gd Mo O O O O O O O O O Mo O O O O O Mo O Mo O Mo O Gd O Mo", "tags": "01110100000101101000111101010101000000001111011110100011100101011101100111221122212122111222121122112212222111121121112212121211122222121122112111111111111111111111111111111", "positions_angstrom": [[0.079, 10.281, 7.43], [7.452, 3.032, 11.402], [6.926, 5.752, 10.521], [1.268, 3.537, 9.569], [1.404, 2.57, 7.226], [6.594, 3.359, 8.819], [5.028, 10.358, 6.794], [2.867, 2.865, 5.116], [10.083, 4.404, 7.45], [9.795, 4.608, 5.838], [2.537, 8.238, 8.198], [7.734, 2.742, 9.814], [1.362, 2.436, 5.605], [9.207, 9.064, 11.403], [4.577, 0.397, 10.727], [9.0, 10.304, 5.271], [7.949, 6.984, 10.282], [5.268, 10.115, 8.374], [1.043, 3.939, 8.026], [8.203, 4.44, 5.487], [8.633, 9.126, 8.863], [5.599, 6.35, 11.189], [0.849, 2.613, 11.959], [0.785, 9.081, 9.753], [4.459, 1.349, 6.491], [0.886, 10.191, 12.137], [0.972, 0.906, 5.214], [4.402, 8.298, 9.951], [0.024, 10.211, 5.793], [2.08, 4.871, 11.663], [4.045, 9.175, 6.261], [4.793, 1.996, 10.768], [6.815, 3.069, 7.27], [0.403, 8.743, 5.271], [2.076, 5.134, 7.631], [9.358, 0.05, 8.482], [3.682, 5.298, 7.853], [0.218, 3.483, 5.078], [10.279, 6.094, 5.388], [7.656, 1.917, 5.152], [4.209, 6.827, 10.561], [0.817, 6.958, 12.736], [7.387, 4.639, 11.584], [3.373, 2.658, 11.139], [0.621, 7.326, 6.012], [3.813, 5.683, 9.45], [2.601, 3.6, 17.869], [5.229, 9.664, 9.912], [6.684, 9.358, 10.561], [2.228, 7.192, 5.801], [0.024, 9.975, 10.847], [4.264, 2.882, 5.962], [7.805, 0.562, 6.016], [8.265, 0.832, 7.561], [10.069, 3.477, 12.47], [5.229, 2.628, 9.331], [6.603, 4.976, 9.108], [6.435, 10.212, 6.012], [4.238, 3.925, 7.22], [0.823, 5.936, 11.489], [4.31, 6.599, 7.1], [0.916, 6.569, 9.983], [3.308, 7.849, 6.81], [1.948, 3.372, 11.036], [1.115, 7.787, 8.887], [9.885, 0.672, 9.892], [7.058, 3.302, 5.699], [8.078, 8.598, 10.293], [3.189, 7.092, 11.794], [5.545, 3.432, 5.083], [0.199, 7.421, 7.596], [8.724, 2.588, 12.271], [9.401, 7.061, 21.512], [8.869, 1.48, 19.415], [3.679, 3.627, 23.623], [-0.203, 3.63, 25.098], [7.642, 1.85, 20.861], [0.56, 7.011, 18.493], [5.094, 5.382, 23.14], [2.565, 5.377, 23.335], [2.239, 0.126, 25.146], [5.552, 9.286, 14.324], [6.342, 1.876, 24.724], [5.207, 5.348, 20.948], [7.816, 5.378, 23.336], [6.343, 8.876, 24.724], [1.919, 0.496, 17.84], [6.138, 0.512, 20.987], [6.092, 3.115, 20.591], [7.488, 7.126, 25.148], [5.048, 3.63, 25.096], [5.092, 1.88, 23.138], [2.202, 4.055, 19.993], [1.094, 8.875, 24.725], [2.196, 6.191, 17.475], [8.965, 3.365, 21.504], [1.093, 5.376, 24.726], [3.68, 7.128, 23.625], [-0.301, 6.953, 16.617], [9.318, 5.864, 19.044], [1.093, 1.876, 24.724], [-0.202, 0.13, 25.097], [1.069, 3.811, 21.685], [8.93, 3.627, 23.624], [8.93, 7.129, 23.624], [-0.203, 7.132, 25.1], [-0.157, 1.881, 23.14], [4.477, 8.283, 16.764], [9.894, 9.514, 16.19], [5.49, 9.01, 21.023], [10.02, 5.104, 20.985], [2.566, 8.876, 23.336], [3.729, 5.427, 19.551], [3.324, 1.758, 17.177], [7.489, 0.126, 25.146], [3.721, -0.035, 21.454], [0.262, 1.995, 20.963], [4.36, 9.042, 19.381], [2.238, 7.124, 25.148], [2.565, 1.879, 23.335], [4.504, 7.17, 21.491], [7.815, 8.878, 23.336], [3.854, 7.244, 18.468], [2.239, 3.626, 25.149], [2.446, 5.455, 14.823], [8.929, 0.128, 23.622], [0.281, 3.372, 19.495], [4.523, 1.858, 20.889], [8.933, 0.306, 21.61], [3.678, 0.128, 23.623], [5.047, 0.132, 25.096], [-0.156, 5.382, 23.141], [7.815, 1.878, 23.334], [5.047, 7.13, 25.099], [9.259, 8.926, 20.827], [-0.156, 8.88, 23.14], [7.653, 7.013, 17.244], [4.733, 0.631, 16.255], [6.344, 5.376, 24.725], [5.094, 8.88, 23.141], [0.63, -0.041, 20.249], [2.304, 1.906, 20.412], [7.489, 3.626, 25.148], [2.608, 10.28, 19.639], [10.047, 4.903, 11.684], [8.665, 7.804, 14.502], [3.816, 3.77, 21.456], [0.128, 8.941, 13.705], [0.152, 2.09, 15.084], [10.112, 0.701, 14.215], [4.541, 6.875, 14.058], [3.971, 3.328, 15.86], [1.149, 5.858, 20.05], [2.057, 8.307, 18.965], [7.253, 5.478, 20.61], [6.026, 2.346, 11.795], [2.277, 8.375, 14.408], [9.799, 2.076, 16.591], [7.422, 5.873, 18.798], [4.643, 5.715, 16.882], [7.36, 8.661, 20.492], [9.786, 8.618, 18.888], [4.181, 1.319, 18.938], [7.251, 9.444, 16.527], [3.237, 4.839, 16.452], [10.27, 3.638, 14.095], [5.52, 9.529, 15.99], [5.761, 6.74, 19.127], [2.91, 6.909, 13.672], [1.843, 1.837, 15.506], [-0.346, 0.313, 18.09], [7.055, 4.403, 18.068], [8.812, 8.047, 16.22]]}, "run_times": ["melt and quench of 2 cells with the learned potential PET-MAD, 64 runs (173 atoms): 2,677 to 6,083 s each on 4 vCPUs (AMD EPYC, Intel Xeon).", "r²SCAN relaxation in VASP, 128 runs (173 atoms): 1,698 to 10,120 s each on 16 vCPUs (AMD EPYC, Intel Xeon).", "HSE06 single point in VASP, 4 runs (173 atoms): 1,449 to 2,208 s each on 16 vCPUs (AMD EPYC, Intel Xeon)."]}